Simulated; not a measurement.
{"formula": "Ta2WSeS5", "space_group": "Cm", "property": "relaxed structure and formation energy", "method": {"name": "r²SCAN+rVV10", "program": "dft", "known_error": "On layered crystals in our tests, it missed measured formation enthalpies by 0.08 eV per atom and volumes by 1.9% on average. Its competing phases and elements may have used any of our builds. Put on one zero, their energies agreed within 0.13 meV per atom in nine of ten, but about one magnetic run in fifty ended in another state."}, "notes": ["A learned potential took the relaxation's first steps, and DFT finished it. No distortion of lower symmetry was looked for, except any that an order of spins or orbitals brings, so the crystal may be unstable against one.", "The values with spin–orbit coupling rest on a further run, with no atom moved. All the others leave it out.", "The hull is built from a list of measured and predicted phases of these elements, in the same method. Most of those were relaxed by a learned potential and then loosely by DFT, which in a few left the potential's cell as it was.", "In our tests the cohesive energies of 22 transition metals missed by 0.4 eV per atom on average, and a compound carries its elements' errors in proportion.", "The states at the Fermi level are averaged over about 0.1 eV.", "A label such as S1 counts that element's sites, in the structure's order.", "The formation energy is relative to bcc Ta, bcc W, trigonal Se and orthorhombic S₈.", "Our list of phases has no other structure of this formula, so none was compared."], "structure": {"cell": {"a": 5.721, "b": 9.886, "c": 6.462, "beta": 107.01}, "sites": [["Ta", "4b", 0, 0.1676, 0], ["W", "2a", 0.4915, 0, 0.001], ["Se", "2a", 0.9145, 0, 0.2769], ["S", "2a", 0.7423, 0, 0.7576], ["S", "4b", 0.2508, 0.1643, 0.7501], ["S", "4b", 0.4155, 0.1643, 0.2505]], "relaxed_in": "r²SCAN+rVV10", "before_relaxation": {"source": "a calculated one, made by putting other elements into a structure from the Materials Project or the Crystallography Open Database and relaxing it with the learned potential PET-OMat", "space_group": "Cm", "cell": {"a": 5.752, "b": 9.94, "c": 6.836, "beta": 106.29}, "sites": [["Ta", "4b", 0, 0.168, 0], ["W", "2a", 0.4952, 0, 0.0006], ["Se", "2a", 0.9144, 0, 0.2637], ["S", "2a", 0.7497, 0, 0.7701], ["S", "4b", 0.2555, 0.1642, 0.7631], ["S", "4b", 0.4124, 0.1644, 0.2359]]}}, "values": {"formation_energy_eV_per_atom": -1.049, "energy_above_hull_meV_per_atom": 21, "cohesive_energy_eV_per_atom": 5.84, "band_gap_eV": 0.0, "states_at_fermi_level_per_eV_per_atom": 0.52, "unenhanced_sommerfeld_coefficient_mJ_per_K2_per_mol_of_atoms": 1.22, "density_g_per_cm3": 7.46, "volume_Å3_per_atom": 19.41, "magnetic_order": "none", "formation_energy_with_spin_orbit_eV_per_atom": -1.043, "band_gap_with_spin_orbit_eV": 0.0, "states_at_fermi_level_with_spin_orbit_per_eV_per_atom": 0.52, "dimensions_of_bonding": 2, "is_polar": true, "nearest_neighbours_Å": {"W–S": 2.42, "Ta–S": 2.45, "W–Se": 2.55}, "neighbours": {"Ta": "5 S (3 at 2.45 and 2 at 2.46 Å), 1 Se at 2.59 Å, 3 W (1 at 3.26, 1 at 3.29 and 1 at 3.35 Å) and 3 Ta (2 at 3.29 and 1 at 3.31 Å) [TaS₅Se trigonal prism]", "W": "5 S at 2.42 Å, 1 Se at 2.55 Å and 6 Ta (2 at 3.26, 2 at 3.29 and 2 at 3.35 Å) [WS₅Se trigonal prism]", "Se": "1 W at 2.55 Å and 2 Ta at 2.59 Å", "S1": "1 W at 2.42 Å and 2 Ta at 2.45 Å", "S2": "1 W at 2.42 Å and 2 Ta at 2.45 and 2.46 Å", "S3": "1 W at 2.42 Å and 2 Ta at 2.45 and 2.46 Å"}, "lowest_mixture_of_other_formulas": [{"formula": "Ta27S50", "space_group": "P1", "share_of_atoms": 0.513, "formation_energy_eV_per_atom": -1.245, "structure_is_from": "the Materials Project"}, {"formula": "WS2", "space_group": "P6_3/mmc", "share_of_atoms": 0.333, "formation_energy_eV_per_atom": -0.916, "structure_is_from": "the Materials Project"}, {"formula": "TaSe3", "space_group": "P2_1/m", "share_of_atoms": 0.107, "formation_energy_eV_per_atom": -0.762, "structure_is_from": "the Materials Project"}, {"formula": "TaSe2", "space_group": "P6_3/mmc", "share_of_atoms": 0.047, "formation_energy_eV_per_atom": -0.938, "structure_is_from": "the Materials Project"}], "energy_above_that_mixture_meV_per_atom": 21}, "notes_on_the_results": {"notes": ["Through its 1 Se and 5 S, Ta shares edges with 3 Ta and 3 W. Through its 1 Se and 5 S, W shares edges with 6 Ta.", "The strongest bonds, judged by their lengths, form layers, and the shortest contact between those is Se–S at 3.50 Å.", "No lower state came from starting with parallel or opposed spins. The first, coarse run had moments, which died in the relaxation."]}, "run_times": {"relaxation_and_ground_state": ["The learned potential PET-MAD, first guess at the structure, which DFT may not use (9 atoms): 14 s on 4 vCPUs (Intel Xeon).", "r²SCAN+rVV10 single point, 3 runs (9 atoms): from 13 s (180 k-points, light settings) to 16 s (48 k-points, spin-polarised) on 4 vCPUs (AMD EPYC), summing to 44 s.", "r²SCAN+rVV10 single point, 7 runs (spin-polarised, light settings): from 10 s (9 atoms, 180 k-points) to 45 s (18 atoms, 96 k-points) on 16 vCPUs (AMD EPYC), summing to 2.5 min.", "r²SCAN+rVV10 relaxation, 3 runs (9 atoms): from 30 s (567 k-points, 4 steps) to 37 s (192 k-points, spin-polarised, 8 steps) on 16 vCPUs (AMD EPYC), summing to 99 s.", "r²SCAN+rVV10 single point with band energies (9 atoms, 294 k-points, bands at 376 k-points): 18 s on 16 vCPUs (AMD EPYC).", "r²SCAN+rVV10 single point with density of states (9 atoms, 100 k-points, 800-point k-mesh for the density of states): 11 s on 16 vCPUs (AMD EPYC).", "r²SCAN+rVV10+SOC single point with density of states (9 atoms, 100 k-points, 800-point k-mesh for the density of states): 34 s on 16 vCPUs (AMD EPYC).", "Together these used 87 vCPU-minutes."]}}